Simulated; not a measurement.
{"property": "formation energy and charge levels of a defect in a 2D semiconductor or insulator", "host": "monolayer MoTe₂ (2H)", "formula": "MoTe2", "defect": "Sn on a site of Te", "symbol": "Sn_Te", "series": ["Atoms on a site of Te, in monolayer MoTe₂, with what is put in changing", "Monolayers with Sn on the site of an anion, with the host changing"], "method": "Plane-wave PAW DFT in our DFT code, on a free-standing monolayer that repeats only in its plane, with no symmetry and no vibrations. r²SCAN+rVV10 made 83 rough relaxations in a cell of 36 sites at one k-point, from different sites, remade bonds, random moves and net spins, and from the lowest neutral shapes among 120 relaxations in the learned potential PET-MAD and in another. r²SCAN+rVV10 relaxed the lowest few at each charge in the main cell of 108 sites at Γ, and HSE06, which has no dispersion here, relaxed the lowest few of those, and each charge's shape at the next. r²SCAN+rVV10 also tried HSE06's lowest. rev-vdW-DF2 relaxed only r²SCAN+rVV10's lowest, or failing that HSE06's. Each of these three functionals has its own lattice, which is held. Forces were brought under 0.025 eV/Å. The charges from −2 to +2 were tried. The screened hybrid is a single point on HSE06's structure. It is r²SCAN with a share of exact exchange that follows the sheet's calculated screening, from 5% at short range to 100% at long range. Spin–orbit coupling is only in the values that name it, which are single points with any moment along the normal. Each listed charge's lowest state in the main cell was tested by our DFT code's search for lower electronic states. A charged cell is corrected to a lone defect by our own form of the dielectric-slab correction (after Komsa and others, Phys. Rev. X 4, 031044), with r²SCAN+rVV10's static polarisabilities and the far atoms' potentials.", "lab_check_and_known_error": "This kind missed its lab check for levels, sites and ionisation energies, and passed it for the type of doping. The levels were measured by tunnelling in Mo and W dichalcogenides on substrates, while these sheets are free, and are themselves uncertain by 0.1 to 0.35 eV. With spin–orbit shifts added, HSE06's one-electron levels missed 21 measured depths by 0.30 eV on average (14% of the gap, against a mark of 10%), mostly by being shallower, and ordered 87% of clearly different pairs rightly. Its charge transition levels missed 12 by 0.29 eV (15%), the screened hybrid's by 0.27 (14%), and both ordered only 55% rightly. HSE06 had the measured type of doping in 24 of 26 cases, and the site, shape or spin in 10 of 14, some of them measured on thicker crystals, and two hosts' ionisation energies missed by 3% on average. Before doubtful measurements were set aside those were 25 of 29, 10 of 15 and, for three hosts, 6%. No formation energy was checked against a measurement. In r²SCAN+rVV10, and mostly in Mo and W dichalcogenides, a cell about twice as large moved formation energies and levels by 0.02 eV on average (under 1% of the mean energy or gap), though a shallow carrier's can move by 0.2. In that functional VASP repeated 49 formation energies to 0.02 eV on average (0.7% of their mean size), and 99 levels to under 0.01 eV (0.3% of the gap). In 59 cases from across this kind, a search with three times the starts found an HSE06 state that was over 0.1 eV lower (4% of a typical gap) at 10 of 195 charges, by up to 0.85 eV, though at none in a Mo or W dichalcogenide.", "definitions": "A defect counts as named while its guests stay near their sites and no other atom leaves its own by most of a bond. Other defects of the same atoms, such as swaps, weren't searched in full. Charge transition levels are thermodynamic, between the lowest shapes and spins found at each charge, and include the weakly screened energy of charging a sheet in vacuum. Of the band gaps, only the screened hybrid's and G₀W₀'s have that energy too, so a level just beyond another method's edge (a negative depth) can be inside a free sheet's gap. The screened hybrid's depths can be a few tenths of an eV too large, as its gap is mostly wider than G₀W₀'s and lacks spin–orbit coupling. A substrate or a dielectric would narrow the gap, and make donors and acceptors shallower. A carrier spreads over the cell if its mean weight on the outer half of the atoms is over 60% of that on all. A charge that is only such a carrier isn't counted, and a method that doesn't hold a charge has no value for its levels. A defect that is positive at mid-gap acts as a donor, and one that is negative as an acceptor, while a neutral one may still be a deep trap. There two charges are given where a level lies within 0.1 eV, and a neutral defect's spread carrier counts as given up. The screening length is 2π times the in-plane polarisability. One-electron levels are Kohn–Sham eigenvalues above that method's valence band, aligned by the far atoms with no charge correction. They're among the ten bands on either side of the last filled one, less those that spread over the cell. Without spin or spin–orbit coupling each holds two electrons. HSE06's solid reservoirs have r²SCAN+rVV10's cells, which are scaled to its own minimum unless they hold layers, chains or molecules. In a limit that is rich in one of the host's elements, the monolayer sets the other's, and no further compound is considered. A method in which the monolayer is unstable against its elements has no such limits. Heights count from the bent sheet, and nearest atoms are in Å from the defect's middle, with z along the normal. Moments are Hirshfeld's. A small v is a vacancy.", "notes": ["Sn_Te(0) is counted, in r²SCAN+rVV10 and the runs that start from it, with a net spin of 0 μB and another shape. There: One Sn lies 0.45 Å inwards from a site of Te, with 3 Mo at 2.69 Å and 1 Te at 2.91 Å.", "Sn_Te(0) has another spin within 0.05 eV in HSE06, so its spin is undecided.", "In HSE06 the level to the charge +2 lies well inside the valence band, and isn't listed.", "In HSE06 the charge +1 is stable over less than 0.15 eV, which is within the method's error.", "In the screened hybrid the charge -2 is stable over less than 0.15 eV, which is within the method's error."], "host_values": {"lattice_constants_Å": {"HSE06": [3.512], "r²SCAN+rVV10": [3.54], "rev-vdW-DF2": [3.538]}, "bonds_in_HSE06_Å": {"Mo–Te": [2.7]}, "band_gap_eV": {"HSE06": 1.57, "screened hybrid": 1.9, "r²SCAN+rVV10": 1.17, "rev-vdW-DF2": 1.11, "r²SCAN+rVV10 with spin–orbit coupling": 1.04, "G₀W₀ from r²SCAN, on HSE06's structure": 1.67}, "valence_band_from_the_vacuum_eV": {"HSE06": -5.22, "screened hybrid": -5.4, "r²SCAN+rVV10": -5.08, "rev-vdW-DF2": -5.08, "r²SCAN+rVV10 with spin–orbit coupling": -4.95}, "static_screening_length_in_r²SCAN+rVV10_Å": 67.6, "carriers_trapped_by_the_perfect_sheet": {"about": "In the same cells and methods, the sheet with no defect was searched for a pair of holes or of electrons that traps itself, from joined atoms and broken bonds, and in HSE06 for a single carrier, from a few distortions. A positive depth means that they are lower trapped than in the band, and a negative one that the state is metastable. No barrier to trapping was calculated, and none of this was checked against a measurement.", "states": [{"carriers": "an electron", "structure_in_HSE06": "No bond is made or broken. The largest moment is 0.78 μB, on Mo.", "transition": "(0/-1)", "below_the_conduction_band_eV": {"HSE06": -0.06, "screened hybrid": 0.02}}, {"carriers": "two electrons", "structure_in_HSE06": "No bond is made or broken. The largest moment is 0.80 μB, on Mo.", "transition": "(0/-2)", "below_the_conduction_band_eV": {"HSE06": -0.33, "screened hybrid": -0.24}}]}, "formation_energy_eV_per_formula_unit": {"HSE06": -1.0, "r²SCAN+rVV10": -0.66, "rev-vdW-DF2": -0.53}}, "formation_energy_when_neutral_eV": {"caution": "Some of these results are doubtful; see the notes after them.", "from α-Sn and solid Te (P3_121)": {"HSE06": 2.21, "r²SCAN+rVV10": 2.16, "rev-vdW-DF2": 1.98}, "on the two limits": "They are lower bounds, since a guest's own compounds with the host's elements may form first, which can raise them by several eV.", "Mo-rich, with Sn from α-Sn": {"HSE06": 1.71, "r²SCAN+rVV10": 1.83, "rev-vdW-DF2": 1.72}, "Te-rich, with Sn from α-Sn": {"HSE06": 2.21, "r²SCAN+rVV10": 2.16, "rev-vdW-DF2": 1.98}, "notes_on_the_results": {"caution": ["At the charge 0, r²SCAN+rVV10 has another shape or spin than HSE06, and rev-vdW-DF2 starts from that."]}}, "charge_with_the_Fermi_level_at_mid_gap": {"HSE06": "0", "screened hybrid": "0", "r²SCAN+rVV10": "0", "rev-vdW-DF2": "0"}, "charges_stable_within_the_gap": {"HSE06": [1, 0, -1], "screened hybrid": [1, 0, -1, -2]}, "charge_transition_levels": [{"transition": "(+1/0)", "caution": "Some of these results are doubtful; see the notes after them.", "from_the_vacuum_eV": {"HSE06": -5.14, "screened hybrid": -5.1, "r²SCAN+rVV10": -5.17, "rev-vdW-DF2": -5.09, "r²SCAN+rVV10 with spin–orbit coupling": -5.14}, "above_the_valence_band_eV": {"HSE06": 0.08, "screened hybrid": 0.29, "r²SCAN+rVV10": -0.1, "rev-vdW-DF2": -0.01, "r²SCAN+rVV10 with spin–orbit coupling": -0.2}, "below_the_conduction_band_eV": {"HSE06": 1.49, "screened hybrid": 1.61, "r²SCAN+rVV10": 1.27, "rev-vdW-DF2": 1.12, "r²SCAN+rVV10 with spin–orbit coupling": 1.23}, "notes_on_the_results": {"caution": ["At the charge 0, r²SCAN+rVV10 has another shape or spin than HSE06, and rev-vdW-DF2 starts from that."]}}, {"transition": "(0/-1)", "caution": "Some of these results are doubtful; see the notes after them.", "from_the_vacuum_eV": {"HSE06": -4.28, "screened hybrid": -4.24, "r²SCAN+rVV10": -4.35, "rev-vdW-DF2": -4.32, "r²SCAN+rVV10 with spin–orbit coupling": -4.33}, "above_the_valence_band_eV": {"HSE06": 0.94, "screened hybrid": 1.16, "r²SCAN+rVV10": 0.73, "rev-vdW-DF2": 0.76, "r²SCAN+rVV10 with spin–orbit coupling": 0.62}, "below_the_conduction_band_eV": {"HSE06": 0.63, "screened hybrid": 0.75, "r²SCAN+rVV10": 0.44, "rev-vdW-DF2": 0.35, "r²SCAN+rVV10 with spin–orbit coupling": 0.42}, "notes_on_the_results": {"caution": ["At the charge 0, r²SCAN+rVV10 has another shape or spin than HSE06, and rev-vdW-DF2 starts from that."]}}, {"transition": "(-1/-2)", "from_the_vacuum_eV": {"HSE06": -3.58, "screened hybrid": -3.58, "r²SCAN+rVV10": -3.6, "rev-vdW-DF2": -3.75, "r²SCAN+rVV10 with spin–orbit coupling": -3.59}, "above_the_valence_band_eV": {"HSE06": 1.64, "screened hybrid": 1.82, "r²SCAN+rVV10": 1.47, "rev-vdW-DF2": 1.33, "r²SCAN+rVV10 with spin–orbit coupling": 1.36}, "below_the_conduction_band_eV": {"HSE06": -0.07, "screened hybrid": 0.09, "r²SCAN+rVV10": -0.3, "rev-vdW-DF2": -0.23, "r²SCAN+rVV10 with spin–orbit coupling": -0.32}, "notes_on_the_results": {"caution": ["In HSE06 and the screened hybrid the perfect sheet's own level for trapped electrons is deeper than this one or within 0.2 eV of it, so in this step the defect holds them little better, if at all."]}}], "agreement_of_the_methods": "HSE06, r²SCAN+rVV10 and rev-vdW-DF2 agree on the sign of the formation energy from the elements, and span 0.23 eV, or 10% of the largest. HSE06, screened hybrid, r²SCAN+rVV10 and rev-vdW-DF2 agree on its charge at mid-gap. From the vacuum, the 4 functionals' (+1/0) levels span 0.08 eV, or 5% of HSE06's gap. From the vacuum, the 4 functionals' (0/-1) levels span 0.11 eV, or 7% of HSE06's gap. From the vacuum, the 4 functionals' (-1/-2) levels span 0.17 eV, or 11% of HSE06's gap.", "states": [{"charge": 1, "method": "HSE06", "net_spin_μB": 1, "structure": "One Sn lies 0.48 Å outwards from a site of Te, with 3 Mo at 2.98 (×2) and 3.04 Å.", "largest_moments_μB": ["Mo 0.70", "Mo 0.21", "Mo -0.13", "Sn 0.10", "Mo -0.07", "Mo -0.06"], "Bader_charges_e": ["Sn +0.35"], "one_electron_levels_in_the_gap_eV": {"HSE06": ["0.70: up, empty, 58% on Mo, 31% on Te, 12% on Sn", "0.75: down, empty, 57% on Mo, 30% on Te, 13% on Sn", "0.81: down, empty, 56% on Mo, 30% on Te, 14% on Sn"], "r²SCAN+rVV10 with spin–orbit coupling": ["0.25: empty", "0.32 (×2): empty"]}, "charge_correction_eV": 0.63, "nearest_atoms": ["Sn 0.00 0.00 2.20", "Mo -0.06 -1.88 -0.10", "Mo -1.68 0.87 -0.10", "Mo 1.71 0.96 -0.12", "Te -1.70 2.93 1.72", "Te 1.70 -2.94 1.72", "Te -1.73 -2.96 1.75", "Te 1.74 2.96 1.74", "Te -3.44 -0.03 1.76", "Te 3.45 0.01 1.75", "Te 0.01 0.00 -1.99"], "next_states_found": [{"higher_by_eV": {"HSE06": 0.21}, "net_spin_μB": 3, "structure": "One Sn lies 0.12 Å outwards from a site of Te, with 3 Mo at 2.80 Å."}]}, {"charge": 0, "method": "HSE06", "net_spin_μB": 2, "structure": "One Sn lies 0.39 Å outwards from a site of Te, with 3 Mo at 2.96 Å.", "largest_moments_μB": ["Mo 0.58", "Mo 0.58", "Mo 0.58", "Sn 0.17", "Mo -0.08", "Mo -0.08", "Mo -0.08"], "Bader_charges_e": ["Sn +0.27"], "one_electron_levels_in_the_gap_eV": {"HSE06": ["0.01 (×2): up, filled, 67% on Mo, 29% on Te", "0.98 (×2): down, empty, 55% on Mo, 29% on Te, 16% on Sn"], "r²SCAN+rVV10 with spin–orbit coupling": ["0.70 (×2): empty"]}, "nearest_atoms": ["Sn 0.00 0.00 2.12", "Mo -1.69 0.98 -0.11", "Mo 0.00 -1.95 -0.11", "Mo 1.69 0.98 -0.11", "Te -1.72 2.98 1.74", "Te 1.71 -2.98 1.74", "Te 3.44 0.00 1.74", "Te 1.72 2.98 1.74", "Te -1.72 -2.97 1.74", "Te -3.44 0.00 1.74", "Te 0.00 0.00 -1.94"], "next_states_found": [{"higher_by_eV": {"HSE06": 0.01}, "net_spin_μB": 0, "structure": "One Sn lies 0.46 Å inwards from a site of Te, with 3 Mo at 2.68 Å and 1 Te at 2.89 Å."}, {"higher_by_eV": {"HSE06": 0.09}, "net_spin_μB": 0, "structure": "One Sn lies 0.37 Å outwards from a site of Te, with 3 Mo at 2.92 (×2) and 3.01 Å. Its moments are opposed (a broken-symmetry state), so this isn't a true gap between multiplets."}]}, {"charge": -1, "method": "HSE06", "net_spin_μB": 1, "structure": "One Sn lies 0.10 Å inwards from a site of Te, with 3 Mo at 2.74 Å.", "largest_moments_μB": ["Sn 0.51", "Mo 0.14", "Mo 0.14", "Mo 0.14", "Mo -0.07", "Mo -0.07", "Mo -0.07"], "Bader_charges_e": ["Sn +0.17"], "one_electron_levels_in_the_gap_eV": {"HSE06": ["0.04: up, filled, 40% on Sn, 35% on Mo, 25% on Te", "0.15 (×2): down, filled, 66% on Mo, 26% on Te, 8% on Sn", "1.27: down, empty, 41% on Sn, 37% on Mo, 22% on Te"], "r²SCAN+rVV10 with spin–orbit coupling": ["0.08 (×2): filled", "0.13: filled", "0.83: empty"]}, "charge_correction_eV": 0.64, "nearest_atoms": ["Sn 0.00 0.00 1.67", "Mo 0.00 -2.14 -0.05", "Mo -1.85 1.07 -0.05", "Mo 1.85 1.07 -0.05", "Te 0.00 0.00 -1.71", "Te -1.75 3.04 1.78", "Te -1.76 -3.03 1.78", "Te 1.76 -3.03 1.78", "Te 3.51 0.00 1.78", "Te 1.75 3.04 1.78", "Te -3.51 0.00 1.78"], "next_states_found": [{"higher_by_eV": {"HSE06": 0.02}, "net_spin_μB": 1, "structure": "One Sn lies 0.29 Å outwards from a site of Te, with 3 Mo at 2.91 Å."}]}, {"charge": -2, "method": "HSE06", "net_spin_μB": 0, "structure": "One Sn lies 0.19 Å outwards from a site of Te, with 3 Mo at 2.86 Å.", "Bader_charges_e": ["Sn +0.08"], "one_electron_levels_in_the_gap_eV": {"HSE06": ["0.37: filled, 46% on Sn, 36% on Mo, 19% on Te", "0.45 (×2): filled, 60% on Mo, 28% on Te, 12% on Sn"], "r²SCAN+rVV10 with spin–orbit coupling": ["0.22 (×2): filled", "0.39 (×4): filled"]}, "charge_correction_eV": 2.67, "nearest_atoms": ["Sn 0.00 0.00 1.94", "Mo 0.00 -2.02 -0.08", "Mo -1.76 1.01 -0.08", "Mo 1.75 1.02 -0.08", "Te -1.73 3.00 1.75", "Te 3.46 0.00 1.75", "Te -1.73 -2.99 1.74", "Te 1.73 3.00 1.75", "Te 1.73 -3.00 1.75", "Te -3.46 0.00 1.75", "Te 0.00 0.00 -1.85"]}], "lowest_neutral_shapes_of_the_search": [{"method": "r²SCAN+rVV10, roughly, in the small cell", "above_the_lowest_eV": 0.0, "net_spin_μB": 0, "structure": "One Sn lies 0.45 Å inwards from a site of Te, with 3 Mo at 2.69 Å and 1 Te at 2.89 Å."}, {"method": "r²SCAN+rVV10, roughly, in the small cell", "above_the_lowest_eV": 0.06, "net_spin_μB": 2, "structure": "One Sn lies 0.39 Å outwards from a site of Te, with 3 Mo at 2.95 Å."}, {"method": "r²SCAN+rVV10, roughly, in the small cell", "above_the_lowest_eV": 0.09, "net_spin_μB": 0, "structure": "One Sn lies 0.40 Å outwards and 0.06 Å sideways from a site of Te, with 3 Mo at 2.94 Å. Of the host's atoms, these have drawn together: Mo–Mo from 3.54 to 3.11 Å."}, {"method": "r²SCAN+rVV10, roughly, in the small cell", "above_the_lowest_eV": 0.19, "net_spin_μB": 2, "structure": "One Sn lies 0.07 Å sideways from a site of Te, with 3 Mo at 2.74, 2.78 and 2.81 Å."}], "run_times": ["r²SCAN+rVV10 single point in our DFT code (36 atoms): 14 s on 4 vCPUs (AMD EPYC).", "r²SCAN+rVV10 rough relaxations of the search, up to eight in turn, in our DFT code, 19 runs (36 atoms): 37 to 1,592 s each on 4 vCPUs (AMD EPYC, Intel Xeon).", "relaxations with a learned potential, and not DFT (36 atoms): 10 s on one shared H100.", "relaxations with the learned potential PET-MAD, and not DFT (36 atoms): 83 s on 16 vCPUs (AMD EPYC).", "r²SCAN+rVV10 single point in our DFT code, 7 runs (108 atoms): 43 to 182 s each on 16 vCPUs (AMD EPYC, Intel Xeon).", "r²SCAN+rVV10 relaxation in our DFT code, 12 runs (108 atoms): 79 to 405 s each on 16 vCPUs (AMD EPYC).", "HSE06 single point in our DFT code (108 atoms): 14 s on one H100.", "HSE06 relaxation in our DFT code, 14 runs (108 atoms): 13 to 41 s each on one H200.", "HSE06 relaxation in our DFT code (108 atoms): 25 s on one H100.", "HSE06 relaxation in our DFT code (108 atoms): 229 s on 16 vCPUs (AMD EPYC).", "HSE06 search for a lower electronic state in our DFT code, 3 runs (108 atoms): 1,438 to 3,135 s each on 32 vCPUs (AMD EPYC 9755, Intel Xeon).", "r²SCAN+rVV10 search for a lower electronic state in our DFT code, 7 runs (108 atoms): 377 to 736 s each on 16 vCPUs (AMD EPYC, Intel Xeon).", "screened hybrid single point in our DFT code (108 atoms): 31 s on one H200.", "screened hybrid single point with a search for a lower electronic state in our DFT code (108 atoms): 52 s on one H100.", "rev-vdW-DF2 single point in our DFT code (108 atoms): 26 s on 16 vCPUs (AMD EPYC).", "rev-vdW-DF2 relaxation with a search for a lower electronic state in our DFT code, 5 runs (108 atoms): 50 to 295 s each on 16 vCPUs (AMD EPYC, Intel Xeon).", "r²SCAN+rVV10 spin–orbit single point in our DFT code (108 atoms): 15 s on one H200.", "r²SCAN+rVV10 spin–orbit single point with a search for a lower electronic state in our DFT code (108 atoms): 22 s on one H100.", "HSE06 search for a lower electronic state in our DFT code, 4 runs (108 atoms): 45 to 82 s each on one H200.", "screened hybrid single point with a search for a lower electronic state in our DFT code, 4 runs (108 atoms): 52 to 157 s each on one H200.", "r²SCAN+rVV10 spin–orbit single point with a search for a lower electronic state in our DFT code, 4 runs (108 atoms): 20 to 56 s each on one H200."]}